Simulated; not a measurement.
{"formula": "La2Ru2Al3", "space_group": "C2/m", "property": "orbital make-up of the electronic states", "method": {"name": "r²SCAN, with Löwdin's projections of the states", "program": "our DFT code", "known_error": "In our tests on 61 crystals, our DFT code and VASP agreed within 0.05 eV on a centre and 1 point on a share nine times in ten, but another choice of orbitals often changes a share by 10 to 60% of itself, and typically moves a centre by 0.1 eV, or by 0.3 for an early metal's d and 0.7 for a metal's p."}, "notes": ["Our DFT code projects the states on free atoms' orbitals, made orthogonal by Löwdin's method, and our own script averages over energy, so counts and shares are approximate.", "A shell's centre is the mean energy of the middle 80% of its filled states, over all its element's atoms, and its marks are the means around their 10% and 90% points. Its count includes its share of the bonds, so a formally empty shell has one too.", "Energies are from the Fermi level, and states are counted down to −12 eV, or −17 for La 5d and Al 3p. A shell may have gaps between its marks, so its centre is a mean and needn't be a level. Weight in a distant band can pull a mark far out, and the centre too.", "Densities of states are of both spins, and are converged to about 5%, except beside narrow peaks and in dips. Those at the Fermi level are averaged over about 0.1 eV, so beside a steep edge they take in its tail.", "The rest of the states lies in shells that aren't named, such as most elements' outer s, or in no orbital, as between the atoms. Most metals' empty p shells aren't projected on, so their neighbours' counts and shares take in part of that weight.", "The d shell of La is wide enough to take in part of the neighbours' states, so its weight in the filled states and at the Fermi level can be too high.", "The f shell of La is empty in the free atom, so its count is mixed in from other states, and its weight in the filled states and at the Fermi level depends much on the projection."], "values": {"filled_shells": {"La 5d": {"electrons_per_atom": 2.2, "centre_eV": -2.3, "lower_mark_eV": -5.5, "upper_mark_eV": -0.5}, "La 4f": {"electrons_per_atom": 0.2, "centre_eV": -1.43, "lower_mark_eV": -3.4, "upper_mark_eV": -0.3}, "Ru 4d": {"electrons_per_atom": 7.6, "centre_eV": -2.06, "lower_mark_eV": -3.9, "upper_mark_eV": -0.8}, "Al 3p": {"electrons_per_atom": 2.0, "centre_eV": -2.82, "lower_mark_eV": -6.5, "upper_mark_eV": -0.6}}, "states_at_the_fermi_level_per_eV_per_atom": 0.55, "mean_states_per_eV_per_atom_in_ranges_from_the_fermi_level": {"−1.5 to 0 eV": 0.81, "−0.3 to 0 eV": 0.58, "0 to 0.3 eV": 0.48, "0 to 1.5 eV": 0.68}, "shares_at_the_fermi_level_percent": {"Ru 4d": 30, "La 5d": 28, "Al 3p": 26, "La 4f": 4, "the rest": 13}, "states_at_the_fermi_level_per_eV_per_atom_of_its_element": {"La 5d": 0.54, "La 4f": 0.07, "Ru 4d": 0.58, "Al 3p": 0.33}}, "structure": {"cell": {"a": 10.575, "b": 4.082, "c": 7.559, "beta": 116.91}, "sites": [["La", "4i", 0.3613, 0, 0.2416], ["Ru", "4i", 0.3774, 0, 0.79], ["Al", "2a", 0, 0, 0], ["Al", "4i", 0.1515, 0, 0.4358]], "relaxed_in": "r²SCAN", "starting_structure": "a calculated one from the Alexandria database"}, "ground_state": {"method": "r²SCAN", "program": "our DFT code", "energy_above_hull_meV_per_atom": 29, "magnetic_order": "none"}, "notes_on_the_results": {"notes": ["Within 1.5 eV of the Fermi level the density of states, per eV and atom and averaged over about 0.1 eV, is highest (1.32) at the lower end of that range. Within 1.5 eV of the Fermi level it is lowest (0.44) at −0.60 eV."]}, "run_times": {"this_property": ["Our DFT code, r²SCAN single point with density of states (7 atoms, 10×10×10 k-mesh, 18×18×18 k-mesh for the density of states): 74 s on 16 vCPUs (Intel Xeon)."]}}